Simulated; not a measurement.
{"material": "amorphous SiO₂/largely crystalline HfO₂ with an oxide layer of 75% Ba and 25% Pb", "family": "dipole layers between amorphous silica and largely crystalline hafnia", "design": {"dopant": "Pb", "codopant": "Ba", "share": 75}, "added_cations_1e14_per_cm2": {"Ba": 5.44, "Pb": 1.81}, "method": "Learned potentials made this structure. NEP89 quenched the two films, and PET-MAD relaxed them, and then, with every mass set to 25 u, melted the middle of the stack at 5000 K, held it at 3200 K for 4.5 ps, cooled it to 1400 K in 9 ps and then to 100 K, and relaxed it. r²SCAN at 500 eV (PAW, Γ point, dipole correction) then relaxed it for up to 12 steps, towards 0.12 eV/Å. Atoms tagged 0 stayed where the potentials put them, and those tagged 2 moved as one body. The undoped stacks' and crystalline oxides' values were calculated beforehand in the DFT code, with the same PAW files. A threshold shift is the vacuum step of a blank, which is the same stack with a layer of HfO₂, less this stack's.", "check_against_measurements": "This method missed its check: for six elements, differences between mean shifts were 0.32 V off, where 0.25 was allowed and predicting no change gives 0.44. That supports a large change's direction, and not its size. The other quantities are unchecked. No measured shift was compared for Ba. No measured shift was compared for Pb.", "limits": "There is no silicon channel, gate metal or fixed charge, and the layer was put at the interface by hand. The potentials have no explicit long-range electrostatics. PET-MAD's energies favour large dipoles more than r²SCAN's do, so it probably exaggerates differences between layers. The slab's free faces can set its gap. The melt's height is fixed by an assumed volume for each oxide, which the added thickness mostly repeats.", "note": "This is one small glass. Its step scatters from glass to glass by 0.6 to 1.2 V, depending on the layer, so only the mean of many is a prediction. A state's shares are as the DFT code divides it among the atoms, and another division would give other shares.", "zero_of_the_shifts": "The blank only adds HfO₂ to HfO₂, which should shift nothing, yet its vacuum step lies 0.26 ± 0.05 V from that of the stack with no layer, for an unknown cause. So the zero of these shifts is unsure by about that much, and those from the blank were mostly more negative than the measured ones.", "threshold_shift_of_all_cells_V": {"mean": -1.368, "standard_error": 0.085, "cells": 128, "mean_from_the_stack_with_no_layer": -1.103}, "r2SCAN": {"vacuum_step_hafnia_less_silica_eV": -0.928, "slab_gap_eV": 3.973, "highest_filled_state_shares": {"O": 0.75, "Si": 0.01, "Hf": 0.02, "Pb": 0.19, "Ba": 0.03}, "lowest_empty_state_shares": {"O": 0.39, "Si": 0.0, "Hf": 0.28, "Pb": 0.2, "Ba": 0.13}, "threshold_shift_V": -0.023, "largest_force_left_eV_per_angstrom": 1.417, "dopants": {"Ba": {"effective_coordination_number": 5.46, "oxygen_bond_angstrom": 2.673, "share_of_its_oxygens_on_Si": 0.48, "share_of_its_oxygens_on_Hf": 0.56}, "Pb": {"effective_coordination_number": 3.71, "oxygen_bond_angstrom": 2.295, "share_of_its_oxygens_on_Si": 0.25, "share_of_its_oxygens_on_Hf": 0.62}}, "Si_O_Si_bridges": 44, "oxygens_on_one_Si": 8, "O_O_bonds": 0}, "structure_from_the_learned_potentials": {"cell_angstrom": [10.5, 10.5, 29.0], "elements": "O O O O Si O O Si O O O Si O O Si O O Si O O O O O O O O O O Si O Si O Si O O Si O Si O O O O Si O Si O O Si O O Si Si Si O O Si O O O O O Si Si O Si Si O Si Si Si O O O O O O O O O O Hf Hf Hf Hf Hf O Hf O O Hf Hf O O O O O O O O Hf O O O Hf Hf O Hf O O Hf Hf O Hf O O Hf O O O O O O Hf O O Hf Hf Hf O O Hf Hf Hf O Hf O O O O O O O O O O O O Pb O O Ba Ba Ba Ba Pb O Ba O Ba O", "tags": "0100001010110000100011001011011001110111011010101010100011111110001101102121212122212111221212222211221212211112222121111221121121112222111112211111111111111111", "positions_angstrom": [[1.927, 1.31, 7.402], [7.764, 9.304, 12.51], [3.949, 4.829, 5.63], [0.362, 1.265, 5.281], [1.901, 1.433, 5.769], [4.692, 8.739, 5.146], [7.126, 6.785, 12.104], [2.369, 4.428, 5.76], [1.352, 1.792, 12.33], [0.579, 6.617, 7.204], [1.518, 7.617, 13.455], [7.631, 5.912, 10.771], [9.398, 4.539, 6.981], [5.057, 4.369, 7.831], [8.849, 8.543, 5.826], [2.846, 0.21, 5.254], [0.806, 9.968, 11.356], [0.757, 1.27, 8.518], [10.086, 7.746, 5.105], [2.122, 8.178, 5.625], [9.198, 0.922, 11.666], [2.994, 5.596, 14.242], [7.41, 8.107, 5.193], [7.438, 3.297, 8.207], [5.455, 2.657, 9.822], [5.612, 6.641, 6.44], [4.787, 7.878, 9.221], [2.471, 8.404, 10.242], [5.364, 5.053, 6.4], [0.445, 5.35, 14.377], [2.878, 2.42, 11.863], [6.166, 9.104, 7.264], [8.04, 3.655, 6.73], [1.394, 5.443, 11.876], [0.474, 4.917, 9.346], [8.853, 8.231, 9.055], [9.86, 1.13, 7.713], [0.304, 1.011, 11.332], [3.801, 1.171, 11.182], [0.487, 1.909, 9.962], [2.357, 2.89, 5.207], [8.261, 9.585, 9.852], [7.117, 7.978, 13.28], [6.804, 4.389, 5.919], [1.78, 4.945, 10.38], [1.598, 4.3, 7.216], [4.147, 7.042, 11.666], [5.981, 8.136, 5.957], [6.565, 0.725, 11.24], [1.528, 5.65, 5.006], [5.248, 1.166, 10.371], [9.491, 1.085, 6.126], [6.108, 3.884, 8.993], [8.904, 10.156, 5.674], [3.611, 9.394, 7.452], [0.962, 7.053, 5.687], [8.651, 4.842, 11.289], [10.359, 8.049, 9.664], [8.029, 6.952, 9.574], [1.068, 10.188, 8.861], [6.345, 5.076, 10.088], [7.949, 10.342, 11.289], [3.635, 7.227, 10.191], [8.875, 8.168, 7.4], [4.966, 9.235, 8.343], [0.256, 5.11, 7.719], [2.886, 5.893, 9.633], [1.618, 6.0, 13.452], [3.306, 9.262, 5.853], [1.049, 9.078, 9.987], [5.142, 0.057, 9.224], [8.444, 2.309, 5.906], [2.486, 6.642, 23.932], [2.537, 9.307, 16.316], [2.482, 1.393, 23.935], [10.305, 3.269, 16.911], [5.984, 9.082, 23.991], [9.532, 2.729, 19.698], [4.231, 1.432, 21.981], [0.608, 0.376, 18.219], [9.485, 5.271, 22.461], [4.234, 2.686, 23.565], [0.735, 7.934, 23.563], [0.636, 6.669, 19.814], [7.733, 7.935, 23.562], [3.917, 8.308, 18.723], [2.478, 9.705, 18.191], [9.488, 7.926, 20.149], [7.733, 1.435, 21.98], [0.734, 2.684, 23.564], [0.735, 1.556, 19.857], [2.485, 9.083, 23.994], [5.603, 8.158, 13.818], [0.736, 4.156, 22.175], [0.73, 1.434, 21.979], [2.485, 3.834, 23.992], [9.483, 6.639, 23.933], [7.732, 6.685, 21.978], [0.501, 5.636, 18.108], [5.845, 9.468, 18.786], [5.982, 6.642, 23.933], [9.484, 3.83, 23.986], [9.211, 8.95, 16.764], [2.487, 0.021, 22.466], [9.532, 9.412, 18.782], [5.984, 1.393, 23.935], [5.984, 5.271, 22.462], [6.011, 8.802, 16.763], [9.446, 5.414, 20.287], [7.706, 6.833, 19.918], [4.089, 1.667, 19.846], [7.734, 9.408, 22.175], [5.984, 0.022, 22.465], [9.485, 9.079, 23.986], [5.985, 3.833, 23.99], [9.432, 4.277, 18.336], [4.232, 6.683, 21.976], [7.324, 2.53, 14.566], [5.921, 7.988, 20.164], [2.481, 5.904, 20.315], [7.654, 3.235, 17.999], [4.234, 4.156, 22.175], [4.234, 7.933, 23.563], [5.954, 0.346, 20.345], [2.427, 0.214, 20.318], [7.735, 2.686, 23.563], [7.506, 1.86, 19.712], [7.571, 7.584, 16.574], [4.234, 9.406, 22.176], [6.28, 5.974, 16.141], [6.005, 4.476, 17.529], [4.362, 6.607, 19.829], [9.486, 0.021, 22.463], [0.738, 9.407, 22.176], [2.485, 5.271, 22.462], [7.734, 4.158, 22.174], [2.392, 2.645, 19.333], [9.564, 0.22, 20.36], [6.092, 5.488, 20.295], [5.686, 2.803, 19.477], [4.394, 5.485, 18.167], [9.485, 1.389, 23.936], [0.733, 6.682, 21.978], [7.676, 0.403, 18.392], [2.552, 3.51, 10.682], [4.932, 3.365, 16.353], [4.254, 0.384, 18.298], [5.364, 1.768, 14.873], [8.054, 7.621, 14.569], [8.008, 5.91, 18.013], [2.263, 4.122, 16.69], [9.294, 3.799, 13.333], [0.581, 7.6, 15.853], [5.098, 5.136, 13.069], [4.346, 7.468, 15.92], [0.976, 8.346, 18.682], [3.311, 9.167, 12.88], [7.662, 8.389, 18.582], [8.873, 1.305, 16.241], [3.721, 2.893, 13.117]]}, "structure_after_r2SCAN": {"cell_angstrom": [10.5, 10.5, 29.0], "elements": "O O O O Si O O Si O O O Si O O Si O O Si O O O O O O O O O O Si O Si O Si O O Si O Si O O O O Si O Si O O Si O O Si Si Si O O Si O O O O O Si Si O Si Si O Si Si Si O O O O O O O O O O Hf Hf Hf Hf Hf O Hf O O Hf Hf O O O O O O O O Hf O O O Hf Hf O Hf O O Hf Hf O Hf O O Hf O O O O O O Hf O O Hf Hf Hf O O Hf Hf Hf O Hf O O O O O O O O O O O O Pb O O Ba Ba Ba Ba Pb O Ba O Ba O", "tags": "0100001010110000100011001011011001110111011010101010100011111110001101102121212122212111221212222211221212211112222121111221121121112222111112211111111111111111", "positions_angstrom": [[1.927, 1.31, 7.402], [8.012, 9.237, 12.354], [3.949, 4.829, 5.63], [0.362, 1.265, 5.281], [1.901, 1.433, 5.769], [4.692, 8.739, 5.146], [6.822, 6.927, 11.812], [2.369, 4.428, 5.76], [1.327, 1.841, 12.28], [0.579, 6.617, 7.204], [1.327, 7.737, 13.167], [7.514, 6.032, 10.597], [9.398, 4.539, 6.981], [5.057, 4.369, 7.831], [8.849, 8.543, 5.826], [2.846, 0.21, 5.254], [0.686, 10.038, 11.355], [0.757, 1.27, 8.518], [10.086, 7.746, 5.105], [2.122, 8.178, 5.625], [9.125, 1.035, 11.626], [2.789, 5.719, 14.089], [7.41, 8.107, 5.193], [7.438, 3.297, 8.207], [5.481, 2.636, 9.825], [5.612, 6.641, 6.44], [4.762, 7.926, 9.273], [2.415, 8.482, 10.266], [5.364, 5.053, 6.4], [0.264, 5.565, 14.221], [2.804, 2.482, 11.768], [6.166, 9.104, 7.264], [8.04, 3.655, 6.73], [1.31, 5.418, 11.794], [0.468, 4.94, 9.32], [8.822, 8.301, 9.024], [9.86, 1.13, 7.713], [0.237, 1.097, 11.316], [3.789, 1.223, 11.199], [0.458, 1.948, 9.93], [2.357, 2.89, 5.207], [8.265, 9.706, 9.742], [7.126, 8.001, 12.998], [6.804, 4.389, 5.919], [1.775, 4.975, 10.321], [1.598, 4.3, 7.216], [4.069, 7.267, 11.78], [5.981, 8.136, 5.957], [6.512, 0.642, 11.264], [1.528, 5.65, 5.006], [5.229, 1.159, 10.377], [9.491, 1.085, 6.126], [6.098, 3.858, 8.974], [8.904, 10.156, 5.674], [3.611, 9.394, 7.452], [0.962, 7.053, 5.687], [8.686, 5.155, 11.14], [10.29, 8.073, 9.704], [7.865, 7.082, 9.414], [1.037, 10.194, 8.869], [6.302, 5.075, 10.018], [7.972, 10.391, 11.206], [3.598, 7.337, 10.278], [8.875, 8.168, 7.4], [4.966, 9.235, 8.343], [0.256, 5.11, 7.719], [2.906, 5.974, 9.702], [1.452, 6.137, 13.272], [3.306, 9.262, 5.853], [0.98, 9.112, 10.025], [5.113, 0.085, 9.199], [8.444, 2.309, 5.906], [1.527, 7.095, 23.252], [1.579, 9.9, 15.631], [1.523, 1.846, 23.254], [9.346, 3.701, 16.196], [5.025, 9.536, 23.31], [8.688, 3.183, 19.047], [3.272, 1.886, 21.3], [-0.348, 0.825, 17.544], [8.526, 5.724, 21.78], [3.275, 3.139, 22.884], [-0.224, 8.388, 22.882], [-0.302, 7.115, 19.134], [6.774, 8.388, 22.882], [2.89, 8.742, 18.12], [1.522, 10.175, 17.488], [8.543, 8.382, 19.46], [6.774, 1.888, 21.299], [-0.225, 3.138, 22.883], [-0.185, 1.981, 19.198], [1.526, 9.536, 23.314], [5.826, 8.626, 13.779], [-0.223, 4.61, 21.494], [-0.229, 1.887, 21.298], [1.525, 4.287, 23.312], [8.524, 7.092, 23.252], [6.772, 7.138, 21.297], [-0.374, 6.029, 17.478], [4.908, 9.887, 18.07], [5.023, 7.095, 23.252], [8.525, 4.284, 23.305], [8.242, 9.396, 16.035], [1.527, 0.474, 21.785], [8.583, 9.824, 18.071], [5.025, 1.846, 23.254], [5.025, 5.724, 21.781], [4.927, 9.141, 16.172], [8.514, 5.87, 19.626], [6.792, 7.266, 19.222], [3.177, 2.072, 19.19], [6.775, 9.861, 21.494], [5.025, 0.475, 21.784], [8.526, 9.532, 23.305], [5.026, 4.286, 23.309], [8.547, 4.705, 17.672], [3.273, 7.136, 21.295], [6.556, 3.065, 14.13], [4.995, 8.419, 19.468], [1.521, 6.349, 19.675], [6.775, 3.61, 17.475], [3.275, 4.609, 21.495], [3.275, 8.386, 22.882], [5.011, 0.792, 19.669], [1.489, 0.656, 19.653], [6.775, 3.139, 22.883], [6.647, 2.216, 19.058], [6.589, 8.006, 15.849], [3.275, 9.859, 21.495], [5.291, 6.364, 15.728], [5.129, 4.852, 17.281], [3.381, 7.096, 19.203], [8.527, 0.474, 21.782], [-0.221, 9.86, 21.496], [1.525, 5.724, 21.782], [6.774, 4.611, 21.493], [1.47, 3.061, 18.678], [8.536, 0.682, 19.646], [5.14, 5.9, 19.509], [4.768, 3.255, 18.895], [3.33, 5.91, 17.566], [8.525, 1.842, 23.255], [-0.226, 7.135, 21.298], [6.703, 0.8, 17.682], [2.529, 3.52, 10.547], [4.179, 3.713, 16.042], [3.319, 0.825, 17.626], [4.729, 2.061, 14.71], [7.829, 7.24, 14.249], [7.108, 6.265, 17.391], [1.47, 4.311, 16.187], [8.818, 4.313, 13.368], [-0.232, 8.006, 15.208], [5.016, 5.218, 13.131], [3.272, 7.39, 15.752], [0.013, 8.781, 17.963], [3.157, 9.388, 13.013], [6.731, 8.779, 17.855], [8.066, 1.602, 15.576], [3.535, 3.064, 13.036]]}, "run_times": ["melt and quench of 2 cells with the learned potential PET-MAD, 64 runs (160 atoms): 2,989 to 5,808 s each on 4 vCPUs (AMD EPYC, Intel Xeon).", "r²SCAN relaxation, 128 runs (160 atoms): 133 to 1,210 s each on 16 vCPUs (AMD EPYC, Intel Xeon).", "HSE06 single point, 4 runs (160 atoms): 426 to 1,100 s each on 16 vCPUs (AMD EPYC, Intel Xeon)."]}